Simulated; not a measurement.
{"formula": "K2NiSe2", "space_group": "Immm", "property": "spin–orbit splittings at the band edges", "method": {"name": "r²SCAN with spin–orbit coupling", "program": "dft", "known_error": "In our tests on 11 semiconductors with no atom heavier than tellurium, r²SCAN's split-off energies were typically 5% under the measured ones (in Carrier and Wei, arXiv:cond-mat/0403409), while its gaps are usually too narrow, and its spin splittings have had only one test against measurement (Sakano et al., arXiv:1205.3005)."}, "notes": ["The bands, and so the gap, were made self-consistent with spin–orbit coupling, with no atom moved.", "The crystal has an inversion, which with time reversal keeps every level twofold, so no band's spins are split.", "Coordinates of k are in the reciprocal axes of the conventional cell."], "caution": "The crystal's structure or ground state is in some doubt; see the notes after the results.", "values": {"r²SCAN_gap_without_the_coupling_eV": 0.75, "r²SCAN_gap_with_the_coupling_eV": 0.74, "valence_top_at": "zone-boundary point k = (0, 0, 1)", "conduction_bottom_at": "near k = (0.26, 0.51, 0)", "valence_spin_splitting_meV": 0, "valence_spin_splitting_coefficient_α_eV_Å": 0, "conduction_spin_splitting_meV": 0, "conduction_spin_splitting_coefficient_α_eV_Å": 0}, "structure": {"cell": {"a": 3.559, "b": 7.327, "c": 9.603}, "sites": [["K", "4i", 0, 0, 0.3056], ["Ni", "2b", 0, 0.5, 0.5], ["Se", "4g", 0, 0.2109, 0]], "relaxed_in": "r²SCAN+rVV10", "starting_structure": "a calculated one from the Alexandria database"}, "ground_state": {"method": "r²SCAN+rVV10", "program": "dft", "energy_above_hull_meV_per_atom": 0, "magnetic_order": "none"}, "notes_on_the_results": {"notes": ["Without the coupling, neither edge is a threefold level that lies clear of the other bands, so no split-off energy is given.", "The remaining notes are on the crystal's structure and ground state.", "Learned potentials relaxed some other structures of this formula and put them higher, and DFT didn't calculate them, so one may still be lower.", "At its size, the gap in r²SCAN+rVV10 is typically 20 to 40% too narrow, by our tests, and can be under half the real one."]}, "run_times": {"this_property": ["r²SCAN single point, 2 runs (5 atoms): 5 s (80 k-points) and 6 s (288 k-points) on 4 vCPUs (AMD EPYC).", "r²SCAN single point with band energies, 3 runs (5 atoms, 288 k-points): from 7 s (bands at 30 k-points) to 13 s (bands at 167 k-points) on 4 vCPUs (AMD EPYC), summing to 28 s.", "r²SCAN+SOC single point with band energies (5 atoms, 135 k-points, with a search for the band edges over many further k-points): 24 s on 16 vCPUs (Intel Xeon).", "Together these used 9.0 vCPU-minutes."]}}